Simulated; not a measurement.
{"formula": "MgZr6O12", "space_group": "R-3", "property": "band gap", "method": {"name": "HSE06, without phonons or spin–orbit coupling", "program": "dft", "known_error": "In our tests HSE06 and r²SCAN disagreed on which magnets are half-metals, as on Co₂MnSi and Co₂FeSi, and we have no test of one spin's gap against measurement."}, "notes": ["HSE06 exaggerates a metal's splitting of the spins, and can make a half-metal of one that really has no such gap, or no moments.", "The calculation keeps the crystal's symmetry, so it could miss a gap that needs orbitals or charges to order, or atoms to pair.", "The remaining notes are on the crystal's structure and ground state.", "Without a U, r²SCAN can turn an insulating oxide or halide with moments into a metal.", "r²SCAN can give a metal moments that are too large, or that the real one lacks, and can choose the wrong order."], "structure": {"cell": {"a": 9.444, "c": 8.666}, "sites": [["Mg", "3a", 0, 0, 0], ["Zr", "18f", 0.0525, 0.2652, 0.6516], ["O", "18f", 0.0369, 0.2124, 0.3908], ["O", "18f", 0.0369, 0.2104, 0.8888]], "relaxed_in": "r²SCAN", "starting_structure": "a calculated one from the Alexandria database"}, "values": {"band_gap_eV": 0.0, "gap_of_one_spin_eV": 5.52, "sizes_of_the_largest_moments_within_atomic_spheres_μB": {"Zr": 0.12}}, "ground_state": {"method": "r²SCAN", "program": "dft", "energy_above_hull_meV_per_atom": 66, "band_gap_eV": 0.0, "magnetic_order": "ferromagnetic"}, "notes_on_the_results": {"notes": ["It is a half-metal in HSE06: the minority spin has a gap of 5.52 eV, with the Fermi level about 5.3 eV above the gap's lower edge.", "In r²SCAN it isn't a half-metal.", "The remaining notes are on the crystal's structure and ground state.", "The ground state's Fermi level lies about 0.5 eV above a gap of about 4.0 eV, with 2 electrons between them for every 19 atoms."]}, "run_times": {"this_property": ["HSE06 single point with band energies (19 atoms, 80 k-points, bands at 7 k-points, spin-polarised): 7.3 min on 16 vCPUs (AMD EPYC)."]}}